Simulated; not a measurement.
{"formula": "Ba(ClO3)2·H2O", "space_group": "C2/c", "property": "point defect", "of": {"defect": "O vacancy", "site_is_one_of": [["O", "4e", 0, 0.8008, 0.25], ["O", "8f", 0.1153, 0.3605, 0.1191], ["O", "8f", 0.1523, 0.0174, 0.6364], ["O", "8f", 0.191, 0.4106, 0.5306]]}, "method": {"name": "HSE06 supercell at one k-point, with the atoms held where r²SCAN left them after a search in PBEsol, and corrected for its size", "program": "VASP 6.6.1, with our DFT code for the band gap and the permittivities, and pydefect 0.10.1 for the correction", "known_error": "Seven anion vacancies' levels were 0.5 eV from measured ones on average."}, "notes": ["VASP then ran HSE06 on one of the defect's structures and on the perfect cell, with the atoms held. Those are the states that were stable in r²SCAN or might become so, and the hybrid hasn't tested any other charge. The valence-band top is the perfect cell's highest level, moved by r²SCAN's step from its k-point to the true top, and the gap of 7.1 eV is HSE06's by our DFT code.", "The remaining notes are on the crystal's structure and ground state.", "The gap in r²SCAN is typically 20 to 30% too narrow, by our tests."], "caution": "Some of these results are doubtful; see the notes after them.", "structure": {"cell": {"a": 12.572, "b": 7.858, "c": 8.922, "beta": 131.6}, "sites": [["Ba", "4e", 0, 0.1441, 0.25], ["H", "8f", 0.0419, 0.2715, 0.8651], ["Cl", "8f", 0.1953, 0.4755, 0.6928], ["O", "4e", 0, 0.8008, 0.25], ["O", "8f", 0.1153, 0.3605, 0.1191], ["O", "8f", 0.1523, 0.0174, 0.6364], ["O", "8f", 0.191, 0.4106, 0.5306]], "relaxed_in": "r²SCAN", "starting_structure": "a measured one from the Crystallography Open Database"}, "values": {"host_band_gap_eV": 7.1, "stable_charges": [0], "further_charges_may_be_stable": true, "transition_levels": []}, "ground_state": {"method": "r²SCAN", "program": "our DFT code", "energy_above_hull_meV_per_atom": 97, "magnetic_order": "none"}, "notes_on_the_results": {"notes": ["Charges from +2 to 0 were calculated, in a supercell of 96 atoms whose images lie 11.9 Å apart. There, at one mean-value k-point, away from Γ, VASP relaxed eight defect structures with PBEsol, and then, with r²SCAN, the best at each charge that the defect held. A relaxation stops, often at its first step in the second functional, once it is predicted to gain under 4 meV more in the first or 8 meV in the second, and that gain is counted. One that runs out of steps may have up to 50 meV left. The size correction (after Kumagai and Oba) uses a static permittivity of 6.2 to 7.9 by axis. Of the four sites that O has, only three were calculated.", "The defect is neutral at every Fermi level, with no level found in the gap. No positive state was found to be stable in the gap. No negative state was found to be stable in the gap.", "Counting from the valence-band top, the study from r²SCAN's energies, in the same gap, has no level in the gap.", "At a charge of 0, its 2 nearest H (at first 0.97 Å away) move about 0.55 Å inwards.", "It didn't settle on every site, so a lower one may have been missed. No run was made at a negative charge, since the search stops where PBEsol shows no level of the defect's own for more electrons, so such a state isn't ruled out.", "HSE06 often makes so wide a gap too narrow, by a few tenths of an eV or, in the widest, by over 2 eV, so levels may lie further from one edge or both than is given, and one just inside the true gap may be missed."]}, "run_times": {"this_property": ["Our DFT code, r²SCAN single point (24 atoms, 3×3×3 k-mesh): 10 s on 4 vCPUs (Intel Xeon).", "Our DFT code, HSE06 single point with band energies (24 atoms, 16 k-points, bands at 4 k-points): 65 s on 16 vCPUs (AMD EPYC).", "Our DFT code, r²SCAN single point with band energies (24 atoms, 60 k-points, bands at 4 k-points): 9 s on 16 vCPUs (Intel Xeon).", "Our DFT code, r²SCAN DFPT Γ-point phonons, permittivity and Born charges with their ground state (24 atoms, 3×3×3 k-mesh, further k-points of its own for the field's response): 28 s on 16 vCPUs (AMD EPYC).", "pydefect, finite-size charge corrections, 3 runs: 2 to 4 s each on 4 vCPUs (AMD EPYC), summing to 10 s.", "Its runs, timed or not, include those on the perfect crystal, and the semilocal search for the defect's structures."]}}